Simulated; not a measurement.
{"formula": "CuAsSe2", "space_group": "Cm", "property": "relaxed structure and formation energy", "method": {"name": "r²SCAN+rVV10", "program": "dft", "known_error": "On layered crystals in our tests, it missed measured formation enthalpies by 0.08 eV per atom and volumes by 1.9% on average. Its competing phases and elements may have used any of our builds. Put on one zero, their energies agreed within 0.13 meV per atom in nine of ten, but about one magnetic run in fifty ended in another state."}, "notes": ["The hull is built from a list of measured and predicted phases of these elements, in the same method. Most of those were relaxed by a learned potential and then loosely by DFT, which in a few left the potential's cell as it was.", "In our tests the cohesive energies of 22 transition metals missed by 0.4 eV per atom on average, and a compound carries its elements' errors in proportion.", "A label such as Se1 counts that element's sites, in the structure's order.", "The formation energy is relative to fcc Cu, grey As and trigonal Se.", "r²SCAN+rVV10 puts Cu's and Ag's filled d levels too high, so such a compound's gap is typically 0.6 to 1.1 eV too narrow, and can close."], "caution": "Some of these results are doubtful; see the notes after them.", "values": {"formation_energy_eV_per_atom": -0.047, "energy_above_hull_meV_per_atom": 116, "cohesive_energy_eV_per_atom": 3.2, "band_gap_eV": 0.0, "states_at_fermi_level_per_eV_per_atom": 0.09, "unenhanced_sommerfeld_coefficient_mJ_per_K2_per_mol_of_atoms": 0.22, "density_g_per_cm3": 5.13, "volume_Å3_per_atom": 24.0, "magnetic_order": "none", "dimensions_of_bonding": 2, "is_polar": true, "nearest_neighbours_Å": {"Cu–Se": 2.31, "As–Se": 2.36}, "neighbours": {"Cu": "3 Se (1 at 2.31 and 2 at 2.37 Å) and 2 As at 2.87 Å", "As": "3 Se (1 at 2.36 and 2 at 2.54 Å) and 2 Cu at 2.87 Å", "Se1": "1 As at 2.36 Å and 2 Cu at 2.37 Å", "Se2": "1 Cu at 2.31 Å and 2 As at 2.54 Å"}, "shortest_distances_of_other_pairs_Å": {"Cu–Cu": 3.74}, "lowest_mixture_of_other_formulas": [{"formula": "Cu3AsSe4", "space_group": "I-42m", "share_of_atoms": 0.5, "formation_energy_eV_per_atom": -0.18, "structure_is_from": "the Materials Project"}, {"formula": "As2Se3", "space_group": "P2_1/c", "share_of_atoms": 0.312, "formation_energy_eV_per_atom": -0.137, "structure_is_from": "the Materials Project"}, {"formula": "CuAsSe", "space_group": "Pnma", "share_of_atoms": 0.188, "formation_energy_eV_per_atom": -0.159, "structure_is_from": "the Materials Project"}], "energy_above_that_mixture_meV_per_atom": 116}, "measured": ["Measured on CuAsSe2 (phase not stated): formation enthalpy -73.8 kJ/mol, or -0.191 eV/atom (298 K, EMF).", "Measured on CuAsSe2 (phase not stated): formation enthalpy -73.8 kJ/mol (298 K, EMF)."], "structure": {"cell": {"a": 11.334, "b": 3.74, "c": 4.547, "beta": 94.95}, "sites": [["Cu", "2a", 0, 0, 0], ["As", "2a", 0.3642, 0, 0.6302], ["Se", "2a", 0.571, 0, 0.7468], ["Se", "2a", 0.8316, 0, 0.2536]], "relaxed_in": "r²SCAN+rVV10", "before_relaxation": {"source": "a calculated one from the Alexandria database", "space_group": "Cm", "cell": {"a": 12.482, "b": 3.812, "c": 4.535, "beta": 97.04}, "sites": [["Cu", "2a", 0, 0, 0], ["As", "2a", 0.38, 0, 0.6316], ["Se", "2a", 0.5709, 0, 0.7666], ["Se", "2a", 0.8448, 0, 0.2449]]}}, "notes_on_the_results": {"notes": ["DFT reaches this structure both by itself and after a learned potential has taken the relaxation's first steps. No distortion of lower symmetry was looked for, except any that an order of spins or orbitals brings, so the crystal may be unstable against one.", "The states at the Fermi level are averaged over about 0.1 eV. Its bands overlap so little that this average may be what gives it most of them, so they and the Sommerfeld coefficient are only rough.", "Through its 3 Se, Cu shares corners with 2 Cu (Cu–Se–Cu 104°) and 4 As. Through its 3 Se, As shares corners with 4 Cu and 2 As (As–Se–As 95°).", "The strongest bonds, judged by their lengths, form layers, and the shortest contact between those is Se–Se at 3.59 Å.", "Another structure of this formula, one built by analogy with a form of CuSbSe₂, in space group Pnma, lies 93 meV per atom below the crystal. That structure has a formation energy of −0.140 eV per atom and 21.7 Å³ per atom, and is listed with 16 atoms in its primitive cell. On its own mesh of k-points, that structure's gap is 0.4 eV in r²SCAN+rVV10 (a full calculation, which looks between those k-points, may find it up to 1 eV narrower, or closed).", "The CuAsSe in the mixture lies 3 meV per atom below a measured form, which is in space group Pbcn (COD 1528199).", "No lower state came from starting with parallel spins.", "It has no gap, as the valence and conduction bands overlap, by at least 0.18 eV."]}, "run_times": {"relaxation_and_ground_state": ["The learned potential PET-MAD, first guess at the structure, which DFT may not use (4 atoms): 10 s on 4 vCPUs (AMD EPYC).", "r²SCAN+rVV10 single point, 5 runs (4 atoms): from 13 s to 22 s (both of those: 384 k-points, spin-polarised, light settings) on 4 vCPUs (Intel Xeon), summing to 81 s.", "r²SCAN+rVV10 relaxation, 3 runs (4 atoms): from 24 s (384 k-points, 11 steps) to 2.5 min (2,376 k-points, 9 steps) on 16 vCPUs (Intel Xeon), summing to 3.5 min.", "r²SCAN+rVV10 relaxation, 2 runs (4 atoms): 28 s (162 k-points, 8 steps) and 31 s (100 k-points, 6 steps) on 4 vCPUs (Intel Xeon).", "r²SCAN+rVV10 single point with band energies, 2 runs (4 atoms, 480 k-points): 26 s (bands at 2,184 k-points) and 32 s (bands at 655 k-points) on 16 vCPUs (Intel Xeon).", "r²SCAN+rVV10 single point with band energies (4 atoms, 480 k-points, bands at 21 k-points): 20 s on 4 vCPUs (Intel Xeon).", "Together these used 83 vCPU-minutes."]}}